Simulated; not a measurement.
{"formula": "GaAlCr2O6", "space_group": "R3", "property": "lattice thermal conductivity", "of": {"temperature_K": 300}, "method": {"name": "the phonons' Boltzmann equation with three-phonon, four-phonon and isotope scattering but none by spins, and wave-like tunnelling between branches, on forces from r²SCAN+U", "program": "The DFT code, phono3py 4.13 and FourPhonon 1.3, with our own scripts for the force constants", "known_error": "In our test of r²SCAN near 300 K on 44 crystals that are bonded in three dimensions, it lay typically 13% above single crystals' measured values and 50% above polycrystals', and one in ten was off by a factor of 2. None of those was a metal or a magnet, or held hydrogen."}, "notes": ["Ga and Al are ordered here on sites with like surroundings, over which a real sample may mix them at random. The conductivity is the ordered model's. Scattering by disorder is left out, so the disordered alloy's may be several times lower, above all where it mixes unlike masses.", "The conductivity is a mean over directions, for the perfect lattice as it is at 0 K, whether or not that survives to this temperature.", "The force constants were fitted to the forces in 142 randomly displaced supercells, with Born charges found by perturbation theory with PBEsol+U, on the crystal as relaxed in that, with a U of 2.8 eV on Cr.", "The forces are those of the ferromagnetic state that was calculated, at 0 K. Heat that the spins carry is left out, and so is their scattering of phonons. That scattering would lower the lattice's part, above all where the spins are disordered. In our test at 300 K, MnF₂, MnO and MnTe, and NiO and Fe₂O₃ with a U, came out at 0.7 to 1.4 times their measured conductivities, but Cr₂O₃ at 3.4 times.", "The strongest bonds set the cubic forces' share, which says little of a loosely held atom.", "The carriers' medians are weighted by the heat that each mode carries, and that of the free path needn't be the product of the other two. These medians follow whichever modes still carry the heat, so more scattering can raise them.", "Branches are counted from the lowest at each wavevector.", "The phonons' mesh has 1,089 wavevectors, and a listed mode's share of the heat is that of all its equivalent wavevectors together. The modes nearest Γ also stand for the longer waves that the mesh misses, so their shares, and those of the lowest frequencies, depend on the mesh.", "Tunnelling between branches is in the conductivity, and is left out of the shares of the heat and of the medians.", "The grains' walls are taken to scatter every phonon.", "An element's sites are numbered in the order in which the structure lists them.", "The heat capacity and the diffusivity too are the vibrations' alone.", "Wavevectors q are in the reciprocal axes of the conventional cell.", "The remaining notes are on the crystal's structure and ground state.", "In our tests on oxides, the gap in r²SCAN with a U missed measured ones by 0.5 eV on average, and was about as often too wide as too narrow.", "r²SCAN+U can choose the wrong magnetic order, or give one to a crystal that really has none."], "values": {"conductivity_W_per_m_K": 19, "conductivity_by_axis_W_per_m_K": {"a": 18, "b": 18, "c": 20}, "isotopically_pure_conductivity_W_per_m_K": 19, "conductivity_in_100_nm_grains_W_per_m_K": 9.5, "frequency_below_which_heat_is_carried_in_100_nm_grains_cm-1": {"50%": 127, "90%": 307}, "percent_of_heat_by_the_lowest_three_branches_in_100_nm_grains": 77, "lattice_thermal_diffusivity_mm2_per_s": 6.1, "isochoric_heat_capacity_MJ_per_m3_K": 3.06, "heat_carriers": {"median_free_path_nm": 99, "median_speed_km_per_s": 4.7, "median_lifetime_ps": 17, "percent_of_heat_capacity_that_carries_half_the_heat": 0.56}, "frequency_below_which_heat_is_carried_cm-1": {"50%": 95, "90%": 240}, "percent_of_heat_by_frequency_cm-1": {"0 to 50": 8, "50 to 100": 48, "100 to 150": 26, "150 to 200": 7, "200 to 250": 2, "250 to 300": 4, "300 to 350": 2, "over 350": 4}, "percent_of_heat_by_branch": {"1": 26, "2": 32, "3": 30, "4": 1, "5": 1, "6": 2, "7 to 30": 8}, "modes_that_carry_the_most_heat": [{"branch": 3, "at": "q = (1/11, 0, 0)", "equivalent_wavevectors": 6, "frequency_cm-1": 63, "speed_km_per_s": 8.8, "lifetime_ps": 50, "percent_of_heat": 8.1}, {"branch": 3, "at": "q = (0, 0, 1/3)", "equivalent_wavevectors": 2, "frequency_cm-1": 70, "speed_km_per_s": 8.2, "lifetime_ps": 73, "percent_of_heat": 4.8}, {"branch": 2, "at": "q = (1/11, 0, 1/3)", "equivalent_wavevectors": 6, "frequency_cm-1": 53, "speed_km_per_s": 4.7, "lifetime_ps": 90, "percent_of_heat": 4.3}, {"branch": 1, "at": "q = (0, 1/11, 1/3)", "equivalent_wavevectors": 6, "frequency_cm-1": 52, "speed_km_per_s": 4.7, "lifetime_ps": 88, "percent_of_heat": 4.2}, {"branch": 1, "at": "q = (1/11, 0, 0)", "equivalent_wavevectors": 6, "frequency_cm-1": 34, "speed_km_per_s": 4.8, "lifetime_ps": 83, "percent_of_heat": 4.1}, {"branch": 3, "at": "q = (1/11, 0, 1/3)", "equivalent_wavevectors": 6, "frequency_cm-1": 95, "speed_km_per_s": 8.3, "lifetime_ps": 19, "percent_of_heat": 2.8}, {"branch": 3, "at": "q = (1/11, 1/11, 0)", "equivalent_wavevectors": 6, "frequency_cm-1": 108, "speed_km_per_s": 8.4, "lifetime_ps": 20, "percent_of_heat": 2.4}, {"branch": 2, "at": "q = (1/11, 0, 0)", "equivalent_wavevectors": 6, "frequency_cm-1": 36, "speed_km_per_s": 5.0, "lifetime_ps": 45, "percent_of_heat": 2.4}], "heat_capacity_weighted_anharmonic_linewidth_percent_of_frequency": 0.91, "cubic_forces_at_classical_thermal_displacements_percent_of_harmonic": 12, "four_phonon_percent_of_heat_carrying_phonons_scattering": 3, "tunnelling_percent_of_conductivity": 1}, "structure": {"cell": {"a": 4.944, "c": 13.372}, "sites": [["Ga", "3a", 0, 0, 0], ["Al", "3a", 0, 0, 0.4953], ["Cr", "3a", 0, 0, 0.2932], ["Cr", "3a", 0, 0, 0.796], ["O", "9b", 0.0318, 0.3501, 0.5588], ["O", "9b", 0.0386, 0.6726, 0.0618]], "relaxed_in": "r²SCAN+U (U = 1 eV on Cr)", "starting_structure": "a calculated one from the Alexandria database"}, "ground_state": {"method": "r²SCAN+U", "program": "dft", "energy_above_hull_meV_per_atom": 20, "magnetic_order": "ferromagnetic"}, "notes_on_the_results": {"notes": ["The conductivity would be 3% higher without four-phonon scattering, and unchanged in the relaxation-time approximation.", "Our own correction for the longest sound waves, which phono3py's mesh samples poorly, gives 16% of the conductivity.", "By the fitted force constants, the lowest optical mode at Γ is 205 cm⁻¹, moving the atoms mostly along c, with 60% of its kinetic energy on Ga and 27% on Cr (25% on Cr1); and the lowest mode of the waves that double the cell, at q = (0, 1/2, 1), is 151 cm⁻¹, with 55% of its kinetic energy on Ga, 25% on Cr (13% on Cr2 and 12% on Cr1) and 17% on O. A mode can be low because its atoms are heavy, so these shares needn't show which atom is held most loosely.", "A separate calculation of its harmonic spectrum, by frozen waves, found no imaginary mode at its own wavevectors."]}, "run_times": {"this_property": ["Drawing of randomly displaced supercells: 2 s on 4 vCPUs (AMD EPYC).", "r²SCAN+U single point, 108 runs (spin-polarised): from 7 s (30 atoms, 18 k-points) to 26 s (50 atoms, 12 k-points) on 16 vCPUs (AMD EPYC), summing to 23 min.", "r²SCAN+U single point, 38 runs (spin-polarised): from 16 s (30 atoms, 9 k-points) to 38 s (40 atoms, 9 k-points) on 4 vCPUs (AMD EPYC), summing to 15 min.", "PBEsol+U single point, 2 runs (10 atoms, spin-polarised): 8 s (100 k-points) and 22 s (432 k-points) on 4 vCPUs (AMD EPYC).", "PBEsol+U relaxation (10 atoms, 100 k-points, spin-polarised, 5 steps): 13 s on 4 vCPUs (AMD EPYC).", "PBEsol+U single point with band energies (10 atoms, 432 k-points, bands at 140 k-points, spin-polarised): 11 s on 16 vCPUs (AMD EPYC).", "PBEsol+U single point with band energies, 2 runs (10 atoms, 432 k-points, spin-polarised): 21 s (bands at 30 k-points) and 21 s (bands at 19 k-points) on 4 vCPUs (AMD EPYC).", "PBEsol+U DFPT permittivity and Born charges with their ground state (10 atoms, 196 k-points, further k-points of its own for the field's response, spin-polarised): 22 s on 16 vCPUs (AMD EPYC).", "phono3py and FourPhonon, phonon Boltzmann transport with three-phonon scattering and randomly sampled four-phonon processes, after a fit of force constants to given forces (10 atoms, 1,089 three-phonon q-points): 6.2 min on 16 vCPUs (AMD EPYC).", "Together these used 9.1 vCPU-hours."]}}